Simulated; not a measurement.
{"formula": "Sr4V2O4(Se2O5)(SeO3)4", "space_group": "Fdd2", "property": "Bader charges", "method": {"name": "r²SCAN, with Bader's analysis of the density", "program": "our DFT code", "known_error": "In our tests on over 100 crystals, our DFT code's and VASP's mean charges of an element differed by 0.01 e in the median, and by about 0.3 e at most, in perchlorates, where our DFT code's match a calculation with all the electrons."}, "notes": ["Sites are numbered by element in the order of the structure's list, and are given only where an element's atoms differ by 0.05 e or more.", "A Bader charge is not an oxidation state: in a salt it's usually smaller, and in an alloy it also counts how the atoms share the space.", "Our own script averages the atoms' charges, and gives any maximum of the density on a bond between two like atoms of a non-metal or metalloid to those atoms.", "The remaining notes are on the crystal's structure and ground state.", "In our tests on thirteen oxides of pentavalent V, the gap in r²SCAN was from 13% narrower than the measured one to 30% wider, and more often wider."], "structure": {"cell": {"a": 12.15, "b": 25.342, "c": 12.896}, "sites": [["Sr", "16b", 0.1076, 0.2142, 0], ["Sr", "16b", 0.1209, 0.3775, 0.9769], ["V", "16b", 0.1072, 0.1303, 0.2554], ["Se", "16b", 0.0992, 0.0617, 0.9579], ["Se", "16b", 0.1082, 0.4497, 0.7235], ["Se", "16b", 0.1233, 0.0235, 0.507], ["O", "8a", 0, 0, 0.44], ["O", "16b", 0.0156, 0.4236, 0.5312], ["O", "16b", 0.0339, 0.4056, 0.7978], ["O", "16b", 0.0388, 0.2131, 0.5551], ["O", "16b", 0.0474, 0.0524, 0.8367], ["O", "16b", 0.0585, 0.165, 0.1596], ["O", "16b", 0.0696, 0.0504, 0.6146], ["O", "16b", 0.0703, 0.1546, 0.3978], ["O", "16b", 0.0768, 0.2166, 0.802], ["O", "16b", 0.0808, 0.3279, 0.46], ["O", "16b", 0.0871, 0.3706, 0.1891]], "relaxed_in": "r²SCAN", "starting_structure": "a measured one from the Crystallography Open Database"}, "values": {"mean_charges_e": {"Sr": 1.7, "V": 2.28, "Se": 2.08, "O": -1.13}, "charges_of_unlike_sites_e": {"O1": -1.08, "O2": -1.13, "O3": -1.16, "O4": -1.19, "O5": -1.23, "O6": -0.95, "O7": -1.2, "O8": -1.17, "O9": -1.19, "O10": -0.95, "O11": -1.21}, "mean_basin_volumes_Å3": {"Sr": 17.1, "V": 7.2, "Se": 15.9, "O": 15.2}}, "ground_state": {"method": "r²SCAN", "program": "our DFT code", "energy_above_hull_meV_per_atom": 0, "magnetic_order": "none"}, "run_times": {"this_property": ["Our DFT code, r²SCAN single point with Bader charges (66 atoms, 45 k-points): 80 s on 16 vCPUs (AMD EPYC)."]}}